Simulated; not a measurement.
{"material": "amorphous Si₇₆B₂₄ oxide", "nominal_atomic_percent": {"B": 8.33, "O": 65.28, "Si": 26.39}, "how_its_cells_were_made": "The learned potential PET-MAD-S 1.6 cooled 6 melts of about 98 atoms (starting temperature 4500 K) at 120 K/ps, with its pressure corrected to DFT's, to 45% of their starting temperature, and then to 300 K in a few ps. VASP, in r²SCAN+rVV10 without spin, then relaxed each glass's atoms and volume at 0 K. Springs kept the hot anions from pairing. So fast a quench leaves more disorder than a real glass has, and the composition may really crystallise or unmix.", "cell": "Number 5 of 6. One cell's values scatter about the glass's.", "atoms_in_the_cell": {"B": 8, "O": 64, "Si": 26}, "structure": {"method": "A learned potential's quench, last relaxed in r²SCAN+rVV10 by our DFT code.", "cubic_cell_side_angstrom": 11.129, "positions_angstrom": {"B": [[0.13, 3.27, 6.61], [1.59, 2.1, 0.91], [1.83, 0.74, 8.68], [7.85, 3.66, 10.62], [8.14, 10.36, 4.37], [5.24, 10.61, 1.34], [6.35, 6.17, 3.99], [9.76, 6.91, 9.16]], "O": [[7.18, 6.89, 10.53], [4.69, 10.63, 5.83], [0.23, 7.03, 1.73], [10.11, 10.42, 7.79], [8.9, 7.95, 8.9], [10.38, 3.37, 7.63], [7.95, 4.61, 0.46], [6.94, 6.75, 7.79], [5.28, 8.14, 6.22], [5.97, 0.49, 0.79], [0.55, 1.12, 8.95], [4.51, 2.55, 10.97], [2.06, 10.82, 7.8], [8.27, 2.23, 4.74], [2.68, 2.16, 4.58], [3.9, 1.73, 6.86], [3.42, 3.99, 9.0], [7.77, 3.29, 7.03], [10.26, 10.76, 10.43], [8.5, 3.88, 9.44], [6.51, 7.39, 3.42], [10.59, 6.45, 8.19], [3.77, 8.85, 8.27], [2.38, 2.08, 2.02], [1.9, 2.97, 11.02], [0.64, 6.92, 5.81], [1.32, 8.41, 3.61], [4.31, 9.57, 10.57], [6.48, 1.2, 6.5], [6.95, 9.91, 3.96], [4.57, 5.94, 7.52], [3.99, 3.93, 3.18], [9.04, 1.44, 8.71], [5.85, 9.43, 1.71], [6.0, 2.7, 2.12], [6.23, 5.93, 5.35], [1.38, 4.1, 3.3], [10.02, 7.54, 3.92], [5.15, 11.1, 8.42], [4.47, 8.94, 3.88], [2.48, 8.47, 1.2], [10.95, 3.91, 5.43], [0.52, 1.24, 0.85], [11.05, 9.41, 5.57], [3.86, 10.76, 1.53], [1.93, 5.78, 7.81], [2.88, 1.4, 9.22], [6.37, 8.94, 9.1], [10.13, 5.03, 3.12], [8.53, 10.08, 5.66], [3.29, 4.14, 6.29], [7.11, 2.54, 10.82], [2.73, 8.96, 5.96], [10.35, 0.84, 5.6], [8.76, 6.76, 1.66], [1.82, 10.47, 10.83], [1.32, 2.59, 6.8], [6.33, 5.1, 3.14], [5.92, 3.13, 4.84], [1.22, 8.31, 8.01], [10.47, 2.37, 3.39], [8.93, 0.04, 3.56], [9.71, 6.27, 10.37], [0.19, 9.72, 1.54]], "Si": [[7.31, 7.65, 9.09], [3.19, 2.76, 10.04], [3.31, 4.96, 7.69], [1.06, 8.41, 2.0], [8.91, 2.98, 8.16], [2.8, 2.62, 6.12], [10.24, 0.38, 8.97], [11.0, 3.87, 3.82], [4.92, 9.64, 9.08], [5.75, 6.68, 6.71], [2.64, 3.07, 3.25], [8.39, 6.15, 0.2], [10.02, 10.47, 6.19], [9.55, 1.37, 4.27], [0.81, 6.85, 7.43], [4.27, 9.14, 5.46], [0.36, 10.84, 0.36], [7.09, 2.5, 5.78], [2.4, 9.28, 7.53], [3.09, 9.79, 0.47], [5.96, 8.88, 3.22], [10.06, 6.57, 2.6], [5.05, 0.6, 6.93], [5.86, 2.09, 0.62], [0.21, 8.07, 4.75], [5.59, 3.68, 3.33]]}}, "density": {"method": "The volume that VASP's r²SCAN+rVV10 gave after the learned potential's quench.", "known_error": "It was 4% from the measured density (root mean square) in 45 oxide glasses and dense films.", "g_per_cm3": 2.22}, "thermal_conductivity": {"method": "Calculated by the harmonic theory of Allen and Feldman, in r²SCAN+rVV10 without spin, by our plane-wave PAW DFT code. That relaxed the cell's atoms again at its volume, to 0.003 eV/Å, and found its force constants by perturbation theory, at 500 eV and Γ. They were interpolated to 4×4×4 wavevectors, with the long-ranged forces of the Born charges. A mode's diffusivity sums its couplings to the others by the heat flux, and we gave that sum's delta function a Gaussian's standard deviation of 1.7 meV, which is four spacings of the lower half of the modes. The modes have Bose–Einstein statistics, and the structure is frozen at every temperature. Anharmonicity, the long free paths of sound waves, any electrons' heat and a film's interfaces are left out.", "known_error": "It usually reads low, and it failed its check on films. For about 55 bulk oxide glasses at room temperature, it gave a median 0.8 of the measured value, and 0.65 to 1.1 for eight in ten. About a quarter of those were measured as diffusivities, which we multiplied by our own heat capacities. For 19 oxide and nitride films the median was 0.8 too, but that range was 0.5 to 1.6, and it predicted the changes between one laboratory's films no better than assuming none. In–Zn and In–Ga–Zn oxides read 0.45 to 0.75, and no oxide of Hf or Zr could be checked. Other temperatures are nearly unchecked, and the cold values can be much lower still, as Si₃N₄'s was at 100 K.", "at_300_k_w_per_m_k": 0.86, "along_x_y_and_z_at_300_k_w_per_m_k": [0.808, 0.835, 0.936], "by_temperature_w_per_m_k": {"100 K": 0.42, "150 K": 0.585, "200 K": 0.704, "250 K": 0.792, "300 K": 0.86, "400 K": 0.956, "500 K": 1.02, "600 K": 1.06}}, "dielectric_response": {"method": "Perturbation theory in r²SCAN+rVV10 by our DFT code, on a shifted 2×2×2 mesh, with the ions' part from the harmonic modes at Γ. One soft mode can dominate that part in a cell.", "known_error": "These weren't themselves checked against measurements. In 356 oxide cells both constants were a median 2% above those of a method in VASP, whose static constant erred by about 25% against measured oxides. That one was 1.6 to 1.8 times too high for five of nine films with much La or Zr, and only 0.4 to 0.6 of the four highest measured constants, those of Nb₂O₅, SrTa₂O₆, LaLuO₃ and a bismuth borate.", "electronic_dielectric_constant": 2.17, "static_dielectric_constant": 3.78, "mean_born_charges_e": {"B": 2.24, "O": -1.59, "Si": 3.23}}, "run_times": ["r²SCAN+rVV10 relaxation, perturbation theory with a field and Allen–Feldman sums in our DFT code (98 atoms): 352 s on 16 vCPUs (AMD EPYC)."]}